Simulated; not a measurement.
{"formula": "BiPtTeO6", "space_group": "P-31c", "property": "lattice thermal conductivity", "of": {"temperature_K": 300}, "method": {"name": "harmonic phonons by finite displacements in r²SCAN", "program": "Our DFT code for the forces and phonopy 4.13 for the interpolation, with our own scripts for the force constants and sums", "known_error": "In our tests of r²SCAN, 11 of 136 crystals with a measured structure had an imaginary mode, and in 7 crystals whose lowest mode was at 20i to 73i cm⁻¹, VASP's lay within 9 cm⁻¹ of it."}, "notes": ["The electrons are smeared by 0.15 eV, which weakens any anomaly that comes from the Fermi surface.", "In a metal an imaginary mode can depend on the functional: in our test on a compound without moments, one of about 70i cm⁻¹ in r²SCAN was a real 75 in PBEsol.", "The k-points can move a metal's low modes far: in our tests a denser mesh raised one by half in one metal, and made a large imaginary one real in another.", "The vibrations are calculated without spin–orbit coupling, which can shift them with such heavy atoms."], "caution": "Some of these results are doubtful; see the notes after them.", "structure": {"cell": {"a": 5.342, "c": 10.027}, "sites": [["Bi", "2b", 0, 0, 0], ["Pt", "2c", "1/3", "2/3", 0.25], ["Te", "2d", "2/3", "1/3", 0.25], ["O", "12i", -0.0051, 0.359, 0.1414]], "relaxed_in": "r²SCAN", "starting_structure": "a calculated one from the Alexandria database"}, "values": {"conductivity_W_per_m_K": null}, "ground_state": {"method": "r²SCAN", "program": "our DFT code", "energy_above_hull_meV_per_atom": 106, "magnetic_order": "none"}, "notes_on_the_results": {"notes": ["No conductivity was calculated, since the Boltzmann equation needs every phonon to be real.", "The imaginary modes weren't calculated again with more k-points, although too few can make one where the bands are steep.", "There are imaginary modes at 4 of the 4 wavevectors that were calculated. The lowest calculated mode is 273i cm⁻¹ at M. It has 90% of its kinetic energy on O, and moves the atoms mostly perpendicular to c. O moves furthest. So the crystal, as calculated, would distort at 0 K.", "The remaining notes are on the crystal's structure and ground state.", "Spin–orbit coupling takes the ground state's density of states at the Fermi level from 0.20 to 0.28 per eV per atom."]}, "run_times": {"this_property": ["Our DFT code, r²SCAN single point (18 atoms, 192 k-points): 26 s on 4 vCPUs (AMD EPYC).", "Our DFT code, r²SCAN single point, 47 runs: from 14 s (18 atoms, 192 k-points) to 61 s (36 atoms, 96 k-points) on 16 vCPUs (AMD EPYC), summing to 33 min.", "phonopy, phonon spectrum and thermal properties from given force constants (18 atoms): 3 s on 4 vCPUs (AMD EPYC).", "phonopy, phonon density of states from given force constants (18 atoms): 2 s on 4 vCPUs (AMD EPYC).", "Together these used 8.7 vCPU-hours."]}}